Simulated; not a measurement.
{"formula": "Na4OBr2", "space_group": "I4/mmm", "property": "dielectric response", "method": {"name": "r²SCAN perturbation theory, at 0 K", "program": "dft", "known_error": "In our tests against measurements, in r²SCAN, electronic permittivities of main-group and closed-shell compounds were typically 4% too high (65 crystals), and static ones under 20 were 4% off (85, mostly measured at room temperature)."}, "notes": ["The indices and the reflectance, at normal incidence, hold well below the gap and above the vibrations, and the polarisability is by Clausius and Mossotti's relation. A single permittivity is a mean over directions, and the single index and the reflectance follow from the mean electronic permittivity. The principal indices are listed lowest first, and the birefringence is their spread.", "Tensors have x along a and y in the plane of a and b, and a Born tensor is that of the atom at its site's listed position, with a row for each direction of the field. An element's sites are numbered in the structure's order.", "The listed frequencies are harmonic, at Γ and transverse, with each degenerate set given once. Stability away from Γ wasn't calculated.", "The remaining notes are on the crystal's structure and ground state.", "The gap in r²SCAN is typically 20 to 30% too narrow, by our tests."], "structure": {"cell": {"a": 4.484, "c": 14.853}, "sites": [["Na", "4c", 0, 0.5, 0], ["Na", "4e", 0, 0, 0.1521], ["O", "2a", 0, 0, 0], ["Br", "4e", 0, 0, 0.3495]], "relaxed_in": "r²SCAN", "starting_structure": "a measured one from the Crystallography Open Database"}, "values": {"static_permittivity": 8.18, "electronic_permittivity": 2.79, "ionic_permittivity": 5.39, "refractive_index": 1.67, "principal_refractive_indices": [1.67, 1.672, 1.672], "birefringence": 0.003, "reflectance_below_the_gap": 0.063, "electronic_polarisability_Å3_per_formula_unit": 13.3, "static_permittivity_tensor": [[9.18, 0, 0], [0, 9.18, 0], [0, 0, 6.18]], "electronic_permittivity_tensor": [[2.8, 0, 0], [0, 2.8, 0], [0, 0, 2.79]], "born_charges_e": [{"site": "Na1", "mean": 1.0, "tensor": [[1.12, 0, 0], [0, 0.84, 0], [0, 0, 1.05]]}, {"site": "Na2", "mean": 1.09, "tensor": [[1.12, 0, 0], [0, 1.12, 0], [0, 0, 1.02]]}, {"site": "O", "mean": -1.86, "tensor": [[-1.89, 0, 0], [0, -1.89, 0], [0, 0, -1.81]]}, {"site": "Br", "mean": -1.16, "tensor": [[-1.15, 0, 0], [0, -1.15, 0], [0, 0, -1.16]]}], "infrared_active_frequencies_cm-1": [88, 106, 115, 213, 238, 378, 413], "permittivity_that_each_adds": [3.45, 0.01, 0.89, 0.51, 0.0, 0.24, 0.29], "other_optical_frequencies_cm-1": [68, 103, 110, 124, 235], "highest_polar_longitudinal_frequency_cm-1": 449}, "ground_state": {"method": "r²SCAN", "program": "dft", "energy_above_hull_meV_per_atom": 1, "magnetic_order": "none"}, "notes_on_the_results": {"notes": ["Of the 5.39 that the ions add to the mean permittivity, 3.45 comes from the vibration at 88 cm⁻¹ (kinetic energy 58% Na and 39% Br), 0.89 from that at 115 cm⁻¹ (56% Na and 39% Br) and 0.51 from that at 213 cm⁻¹ (73% Na and 26% O). The polar vibrations' mean frequency, weighted by what each adds and taken over inverse squares, is 101 cm⁻¹.", "The lowest optical vibration's kinetic energy is 98% Br, and the highest one's 62% O and 38% Na.", "The structure's symmetry forbids piezoelectricity."]}, "run_times": {"this_property": ["r²SCAN DFPT Γ-point phonons, permittivity and Born charges with their ground state (7 atoms, 100 k-points, further k-points of its own for the field's response): 17 s on 16 vCPUs (Intel Xeon)."]}}